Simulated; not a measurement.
{"formula": "Na3Ac2PuSe6", "space_group": "C2/m", "property": "electric field gradients and quadrupole couplings", "method": {"name": "r²SCAN+rVV10", "program": "our DFT code", "known_error": "In our tests on 74 crystals, none a known magnet or with a U, 83 quadrupole couplings lay typically 10% from the measured ones, but small ones can be far off, and in four salts with nearly degenerate d orbitals Fe's Mössbauer splittings were mostly 1.6 to 3 times too large."}, "notes": ["The gradients are for atoms at rest. Vzz is the tensor's principal value of largest size. A coupling is the size of eQVzz/h, for the isotope's tabulated quadrupole moment Q (Stone, IAEA, INDC(NDS)-0833, 2021). A site's number counts its element's sites in the structure's order.", "Spin–orbit coupling is left out, which can move the gradients at and beside Pu. In our tests it moved some heavy elements' by next to nothing, and Bi's in Bi₂Se₃ by over half.", "We haven't compared a gradient at Ac with measurement, so the known error doesn't cover it.", "The gradients are those of the magnetic state, whose order, uneven filling of the orbitals or slight distortion can give a site a gradient or an asymmetry that the structure's symmetry forbids. Where it makes a site's atoms differ, the largest is given. An NQR line leaves out the hyperfine field of that order, which would split it.", "The remaining notes are on the crystal's structure and ground state.", "A partly filled 5f shell has several states in r²SCAN, and a calculation can end in one that is up to 0.1 eV per atom above the lowest, with another gap and another ranking of the magnetic orders.", "r²SCAN puts the filled 5f levels of plutonium too high and the empty ones too low, so the real gap may be much wider than r²SCAN's.", "With spin–orbit coupling a gap in r²SCAN+rVV10 is usually too narrow, so it needn't be nearer the real one than the gap without.", "r²SCAN+rVV10 can choose the wrong magnetic order, or give one to a crystal that really has none."], "caution": "Some of these results are doubtful; see the notes after them.", "values": {"sites": {"Na1": {"Vzz_1e21_V_per_m2": 0.39, "asymmetry": 0.21, "Vzz_axis": "towards a neighbouring Se", "isotope": "23Na", "quadrupole_coupling_size_MHz": 0.989, "highest_NQR_line_MHz": 0.498}, "Na2": {"Vzz_1e21_V_per_m2": -0.2, "asymmetry": 0.58, "Vzz_axis": "towards a neighbouring Se", "isotope": "23Na", "quadrupole_coupling_size_MHz": 0.514, "highest_NQR_line_MHz": 0.271}, "Ac": {"Vzz_1e21_V_per_m2": 9.51, "asymmetry": 0.09}, "Pu": {"Vzz_1e21_V_per_m2": null}, "Se1": {"Vzz_1e21_V_per_m2": -1.22, "asymmetry": 0.96}, "Se2": {"Vzz_1e21_V_per_m2": 2.49, "asymmetry": 0.14}}}, "structure": {"cell": {"a": 7.641, "b": 13.195, "c": 7.317, "beta": 110.32}, "sites": [["Na", "2a", 0, 0, 0], ["Na", "4g", 0, 0.3345, 0], ["Ac", "4h", 0, 0.1668, 0.5], ["Pu", "2d", 0, 0.5, 0.5], ["Se", "4i", 0.261, 0, 0.7425], ["Se", "8j", 0.2418, 0.3403, 0.7458]], "relaxed_in": "r²SCAN+rVV10", "starting_structure": "a calculated one from the Alexandria database"}, "ground_state": {"method": "r²SCAN+rVV10", "program": "our DFT code", "energy_above_hull_meV_per_atom": 7, "magnetic_order": "ferromagnetic", "kind_of_order_is_decided_in_this_method": false}, "repeats": [{"of": "a calculation of field gradients", "report": ["Where the record gives no value, any figure that this repeat has for it isn't a value either.", "Electric field gradients at Na, by VASP in r²SCAN+rVV10, for the crystal at rest. Vzz is the tensor's principal value of largest size, in 10²¹ V/m², and η its asymmetry. C_Q is the size of eQVzz/h, for ²³Na, which has spin 3/2 and Q = +104 mb. Every atom is held where it was in our DFT code's calculation of the field gradients.", "Na1: Vzz = +0.41 towards a neighbouring Se and η = 0.19, so ²³Na has C_Q = 1.03 MHz and its NQR line at 0.520 MHz.", "Na2: Vzz = −0.21 towards a neighbouring Se and η = 0.55, so ²³Na has C_Q = 0.532 MHz and its NQR line at 0.279 MHz.", "Of these sites Na1 counts, since its gradient is the largest.", "Vzz at other sites: Ac +9.74, Pu +6.07 (with η = 0.81, so of unsure sign), Se1 +1.42 (with η = 0.85, so of unsure sign), Se2 +2.44. Vzz at Pu is unsure, since the f shell may be partly filled, and this calculation can't be relied on for which of its orbitals are filled.", "Spin–orbit coupling is left out, which can move the gradients at and beside Pu.", "In our tests in r²SCAN, gradients of under 10²¹ V/m² differed between the two codes by 0.09 × 10²¹ or more at one site in ten.", "The number of sites follows from the structure, which the repeat holds, so it isn't checked."]}], "notes_on_the_results": {"notes": ["In 10²¹ V/m², Vzz comes out as +6.89 (asymmetry 0.62) at Pu. That isn't given as a value, since the f shell may be partly filled, and this calculation can't be relied on for which of its orbitals are filled.", "Where the asymmetry is near 1, Vzz's sign and axis say little.", "The remaining notes are on the crystal's structure and ground state.", "The ground state's moments on plutonium are the spins alone, without the orbital moments that spin–orbit coupling brings. The real moments on plutonium, and their order, may be quite different, or they may vanish.", "The magnetic order is undecided, since the lowest states are too close to rank with confidence."]}, "run_times": {"this_property": ["Our DFT code, r²SCAN+rVV10 single point with electric field gradients (12 atoms, 180 k-points, spin-polarised): 1.8 min on 16 vCPUs (Intel Xeon)."]}}